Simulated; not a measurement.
{"formula": "YScAg2", "space_group": "P4/mmm", "property": "orbital make-up of the electronic states", "method": {"name": "r²SCAN, with Löwdin's projections of the states", "program": "our DFT code", "known_error": "In our tests on 61 crystals, our DFT code and VASP agreed within 0.05 eV on a centre and 1 point on a share nine times in ten, but another choice of orbitals often changes a share by 10 to 60% of itself, and typically moves a centre by 0.1 eV, or by 0.3 for an early metal's d and 0.7 for a metal's p."}, "notes": ["Our DFT code projects the states on free atoms' orbitals, made orthogonal by Löwdin's method, and our own script averages over energy, so counts and shares are approximate.", "A shell's centre is the mean energy of the middle 80% of its filled states, over all its element's atoms, and its marks are the means around their 10% and 90% points. Its count includes its share of the bonds, so a formally empty shell has one too.", "Energies are from the Fermi level, and states are counted down to −12 eV, or −17 for Y 4d and Sc 3d. A shell may have gaps between its marks, so its centre is a mean and needn't be a level. Weight in a distant band can pull a mark far out, and the centre too.", "Densities of states are of both spins, and are converged to about 5%, except beside narrow peaks and in dips. Those at the Fermi level are averaged over about 0.1 eV, so beside a steep edge they take in its tail.", "The rest of the states lies in shells that aren't named, such as most elements' outer s, or in no orbital, as between the atoms. Most metals' empty p shells aren't projected on, so their neighbours' counts and shares take in part of that weight.", "The d shells of Y and Sc are wide enough to take in part of the neighbours' states, so their weight in the filled states and at the Fermi level can be too high."], "caution": "The crystal's structure or ground state is in some doubt; see the notes after the results.", "values": {"filled_shells": {"Y 4d": {"electrons_per_atom": 2.3, "centre_eV": -2.08, "lower_mark_eV": -5.5, "upper_mark_eV": -0.3}, "Sc 3d": {"electrons_per_atom": 1.8, "centre_eV": -1.51, "lower_mark_eV": -5.0, "upper_mark_eV": -0.2}, "Ag 4d": {"electrons_per_atom": 9.7, "centre_eV": -5.28, "lower_mark_eV": -5.7, "upper_mark_eV": -4.7}}, "states_at_the_fermi_level_per_eV_per_atom": 0.61, "mean_states_per_eV_per_atom_in_ranges_from_the_fermi_level": {"−1.5 to 0 eV": 0.59, "−0.3 to 0 eV": 0.65, "0 to 0.3 eV": 0.6, "0 to 1.5 eV": 1.05}, "shares_at_the_fermi_level_percent": {"Sc 3d": 38, "Y 4d": 31, "Ag 4d": 5, "the rest": 26}, "states_at_the_fermi_level_per_eV_per_atom_of_its_element": {"Y 4d": 0.76, "Sc 3d": 0.93, "Ag 4d": 0.057}}, "structure": {"cell": {"a": 4.975, "c": 3.541}, "sites": [["Y", "1a", 0, 0, 0], ["Sc", "1c", 0.5, 0.5, 0], ["Ag", "2e", 0, 0.5, 0.5]], "relaxed_in": "r²SCAN", "starting_structure": "a calculated one from the Alexandria database"}, "ground_state": {"method": "r²SCAN", "program": "our DFT code", "energy_above_hull_meV_per_atom": 25, "magnetic_order": "none"}, "notes_on_the_results": {"notes": ["Within 1.5 eV of the Fermi level the density of states, per eV and atom and averaged over about 0.1 eV, is highest (2.38) at +0.60 eV. It stays above half of that from +0.43 to +0.72 eV. Within 1.5 eV of the Fermi level it is lowest (0.17) at +0.90 eV.", "The remaining notes are on the crystal's structure and ground state.", "Another structure of this formula, one from Alexandria in space group P4/mmm too but with its atoms arranged differently, lies 17 meV per atom below the crystal."]}, "run_times": {"this_property": ["Our DFT code, r²SCAN single point with density of states (4 atoms, 490 k-points, 3,211-point k-mesh for the density of states): 28 s on 4 vCPUs (Intel Xeon)."]}}